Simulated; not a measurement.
{"formula": "CeYCu2O2Se2", "space_group": "P4mm", "property": "electric field gradients and quadrupole couplings", "method": {"name": "r²SCAN", "program": "dft", "known_error": "In our tests on 74 crystals, none a known magnet or with a U, 83 quadrupole couplings lay typically 10% from the measured ones, but small ones can be far off, and in four salts with nearly degenerate d orbitals Fe's Mössbauer splittings were mostly 1.6 to 3 times too large."}, "notes": ["The gradients are for atoms at rest. Vzz is the tensor's principal value of largest size. A coupling is the size of eQVzz/h, for the isotope's tabulated quadrupole moment Q (Stone, IAEA, INDC(NDS)-0833, 2021). A site's number counts its element's sites in the structure's order.", "Spin–orbit coupling is left out, which can move the gradients at and beside Ce. In our tests it moved some heavy elements' by next to nothing, and Bi's in Bi₂Se₃ by over half.", "The remaining notes are on the crystal's structure and ground state.", "r²SCAN leaves the 4f electron of trivalent Ce at the Fermi level, which can make an insulator a metal. A partly filled 4f shell has several states in r²SCAN, and a calculation can end in one that is up to 0.1 eV per atom above the lowest.", "Beside the open 4f shell of trivalent Ce, Eu or Yb, the gap in r²SCAN usually opens at the 4f levels, and was 4 to 8 times too narrow in our tests on five oxides.", "r²SCAN can choose the wrong magnetic order, or give one to a crystal that really has none."], "caution": "The crystal's structure or ground state is in some doubt; see the notes after the results.", "values": {"sites": {"Ce": {"Vzz_1e21_V_per_m2": null}, "Y": {"Vzz_1e21_V_per_m2": 8.91, "asymmetry": 0.06}, "Cu": {"Vzz_1e21_V_per_m2": 0.66, "asymmetry": 0.09, "isotope": "63Cu", "quadrupole_coupling_size_MHz": 3.53, "highest_NQR_line_MHz": 1.77}, "O": {"Vzz_1e21_V_per_m2": -1.23, "asymmetry": 0.21, "isotope": "17O", "quadrupole_coupling_size_MHz": 0.763, "highest_NQR_line_MHz": 0.227}, "Se1": {"Vzz_1e21_V_per_m2": -0.47, "asymmetry": 0.13}, "Se2": {"Vzz_1e21_V_per_m2": 2.55, "asymmetry": 0.19}}}, "structure": {"cell": {"a": 3.944, "c": 8.763}, "sites": [["Ce", "1a", 0, 0, 0], ["Y", "1b", 0.5, 0.5, 0.2669], ["Cu", "2c", 0.5, 0, 0.6339], ["O", "2c", 0.5, 0, 0.1444], ["Se", "1a", 0, 0, 0.4589], ["Se", "1b", 0.5, 0.5, 0.81]], "relaxed_in": "r²SCAN", "starting_structure": "a calculated one from the Open Quantum Materials Database"}, "ground_state": {"method": "r²SCAN", "program": "dft", "energy_above_hull_meV_per_atom": null, "magnetic_order": "ferromagnetic", "kind_of_order_is_decided_in_this_method": false}, "notes_on_the_results": {"notes": ["In 10²¹ V/m², Vzz comes out as +4.29 (asymmetry 0.48) at Ce. That isn't given as a value, since the f shell may be partly filled, and this calculation can't be relied on for which of its orbitals are filled.", "Among the atoms of Cu, Vzz lies along 2 different directions.", "By Löwdin's projections, Cu's d orbitals hold 9.85 electrons, and dxy + dx²−y² − (dxz + dyz)/2 − dz² is 0.00, with z along the axis of Vzz. These counts move charge from anions to cations, so they compare only between sites with like neighbours, and to about 0.03 electron. A positive imbalance makes Vzz more positive, but uneven p orbitals, which aren't counted, often outweigh it.", "The gradients are those of the magnetic state, whose order, uneven filling of the orbitals or slight distortion can give a site a gradient or an asymmetry that the structure's symmetry forbids. Where it makes a site's atoms differ, the largest is given. Vzz runs from +0.55 to +0.66 at Cu and from −1.23 to −0.93 at O. An NQR line leaves out the hyperfine field of that order, which would split it.", "The remaining notes are on the crystal's structure and ground state.", "The magnetic order is undecided, since the states that were compared may fill their orbitals differently.", "An order of the f orbitals shifts atoms by up to 0.02 Å, which is averaged out in the structure that is given.", "The f electrons can settle in several states here, and a plain start needn't reach the lowest. So after a first relaxation and search of the magnetic orders, the DFT code searched for it, on coarse settings and with no symmetry imposed. The r²SCAN structure and order were then found again, starting from that search's orbitals, which may have less symmetry than the structure that is given. A lower state may still exist, as in a larger cell. The crystal isn't compared with competing phases, since their orbitals weren't searched in that way."]}, "run_times": {"this_property": ["r²SCAN single point with electric field gradients (8 atoms, 294 k-points, spin-polarised): 4.7 min on 4 vCPUs (Intel Xeon).", "r²SCAN single point (8 atoms, 294 k-points, spin-polarised): 7.8 min on 4 vCPUs (Intel Xeon).", "Together these used 50 vCPU-minutes."]}}